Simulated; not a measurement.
{"formula": "Cs5AgBi2", "space_group": "R-3m", "property": "spin–orbit splittings at the band edges", "method": {"name": "r²SCAN with spin–orbit coupling", "program": "dft", "known_error": "In our tests on 11 semiconductors with no atom heavier than tellurium, r²SCAN's split-off energies were typically 5% under the measured ones (in Carrier and Wei, arXiv:cond-mat/0403409), while its gaps are usually too narrow, and its spin splittings have had only one test against measurement (Sakano et al., arXiv:1205.3005)."}, "notes": ["The bands, and so the gap, were made self-consistent with spin–orbit coupling, with no atom moved.", "The crystal has an inversion, which with time reversal keeps every level twofold, so no band's spins are split.", "Coordinates of k are in the reciprocal axes of the conventional cell.", "The remaining notes are on the crystal's structure and ground state.", "With spin–orbit coupling a gap in r²SCAN+rVV10 is usually too narrow, so it needn't be nearer the real one than the gap without."], "caution": "The crystal's structure or ground state is in some doubt; see the notes after the results.", "structure": {"cell": {"a": 6.504, "c": 30.578}, "sites": [["Cs", "3a", 0, 0, 0], ["Cs", "6c", 0, 0, 0.1385], ["Cs", "6c", 0, 0, 0.2836], ["Ag", "3b", 0, 0, 0.5], ["Bi", "6c", 0, 0, 0.4104]], "relaxed_in": "r²SCAN+rVV10", "starting_structure": "a calculated one from the Alexandria database"}, "values": {"r²SCAN_gap_without_the_coupling_eV": 0.94, "r²SCAN_gap_with_the_coupling_eV": 0.75, "valence_top_at": "zone-boundary point k = (0.5, 0, 0.5)", "conduction_bottom_at": "Γ", "valence_spin_splitting_meV": 0, "valence_spin_splitting_coefficient_α_eV_Å": 0, "conduction_spin_splitting_meV": 0, "conduction_spin_splitting_coefficient_α_eV_Å": 0}, "ground_state": {"method": "r²SCAN+rVV10", "program": "dft", "energy_above_hull_meV_per_atom": 0, "magnetic_order": "none"}, "notes_on_the_results": {"notes": ["Without the coupling, neither edge is a threefold level that lies clear of the other bands, so no split-off energy is given.", "The remaining notes are on the crystal's structure and ground state.", "At its size, the gap in r²SCAN+rVV10 is typically 20 to 40% too narrow, by our tests, and can be under half the real one."]}, "run_times": {"this_property": ["r²SCAN single point, 2 runs (8 atoms): 9 s (36 k-points) and 14 s (108 k-points) on 4 vCPUs (Intel Xeon).", "r²SCAN single point with band energies, 3 runs (8 atoms, 64 k-points): from 14 s (bands at 11 k-points) to 28 s (bands at 51 k-points) on 4 vCPUs (Intel Xeon), summing to 60 s.", "r²SCAN+SOC single point with band energies (8 atoms, 49 k-points, with a search for the band edges over many further k-points): 8 s on 16 vCPUs (AMD EPYC).", "Together these used 7.7 vCPU-minutes."]}}